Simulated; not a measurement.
{"formula": "Co6NiPd", "space_group": "C2/m", "property": "orbital make-up of the electronic states", "method": {"name": "r²SCAN, with Löwdin's projections of the states", "program": "our DFT code", "known_error": "In our tests on 61 crystals, our DFT code and VASP agreed within 0.05 eV on a centre and 1 point on a share nine times in ten, but another choice of orbitals often changes a share by 10 to 60% of itself, and typically moves a centre by 0.1 eV, or by 0.3 for an early metal's d and 0.7 for a metal's p."}, "notes": ["Our DFT code projects the states on free atoms' orbitals, made orthogonal by Löwdin's method, and our own script averages over energy, so counts and shares are approximate.", "A shell's centre is the mean energy of the middle 80% of its filled states, over all its element's atoms, and its marks are the means around their 10% and 90% points. Its count includes its share of the bonds, so a formally empty shell has one too.", "Energies are from the Fermi level, and states are counted down to −12 eV. A shell may have gaps between its marks, so its centre is a mean and needn't be a level. Weight in a distant band can pull a mark far out, and the centre too.", "Densities of states are of both spins, and are converged to about 5%, except beside narrow peaks and in dips. Those at the Fermi level are averaged over about 0.1 eV, so beside a steep edge they take in its tail.", "The rest of the states lies in shells that aren't named, such as most elements' outer s, or in no orbital, as between the atoms. Most metals' empty p shells aren't projected on, so their neighbours' counts and shares take in part of that weight.", "The remaining notes are on the crystal's structure and ground state.", "r²SCAN puts the magnetic metals Cr, Fe and Co too low in energy beside many of their compounds, so one that has been made can seem unstable, most of all where that element is among its competing phases.", "r²SCAN can give a metal moments that are too large, or that the real one lacks, and can choose the wrong order."], "structure": {"cell": {"a": 7.909, "b": 3.586, "c": 7.182, "beta": 116.82}, "sites": [["Co", "4i", 0.2444, 0, 0.3619], ["Co", "4i", 0.2541, 0, 0.8841], ["Co", "4i", 0.4976, 0, 0.7576], ["Ni", "2a", 0, 0, 0], ["Pd", "2c", 0, 0, 0.5]], "relaxed_in": "r²SCAN", "starting_structure": "a calculated one from the Alexandria database"}, "values": {"filled_shells": {"Co 3d": {"electrons_per_atom": 7.7, "centre_eV": -2.92, "lower_mark_eV": -5.1, "upper_mark_eV": -1.0}, "Ni 3d": {"electrons_per_atom": 8.8, "centre_eV": -2.31, "lower_mark_eV": -4.3, "upper_mark_eV": -0.9}, "Pd 4d": {"electrons_per_atom": 9.3, "centre_eV": -3.94, "lower_mark_eV": -5.8, "upper_mark_eV": -1.5}}, "states_at_the_fermi_level_per_eV_per_atom": 0.62, "mean_states_per_eV_per_atom_in_ranges_from_the_fermi_level": {"−1.5 to 0 eV": 1.08, "−0.3 to 0 eV": 0.72, "0 to 0.3 eV": 0.81, "0 to 1.5 eV": 1.11}, "shares_at_the_fermi_level_percent": {"Co 3d": 71, "Ni 3d": 9, "Pd 4d": 4, "the rest": 16}, "states_at_the_fermi_level_per_eV_per_atom_of_its_element": {"Co 3d": 0.58, "Ni 3d": 0.46, "Pd 4d": 0.21}}, "ground_state": {"method": "r²SCAN", "program": "our DFT code", "energy_above_hull_meV_per_atom": 48, "magnetic_order": "ferromagnetic"}, "notes_on_the_results": {"notes": ["Within 1.5 eV of the Fermi level the density of states, per eV and atom and averaged over about 0.1 eV, is highest (2.28) at the lower end of that range. Within 1.5 eV of the Fermi level it is lowest (0.45) at the upper end of that range."]}, "run_times": {"this_property": ["Our DFT code, r²SCAN single point with density of states (8 atoms, 11×11×11 k-mesh, 21×21×21 k-mesh for the density of states, spin-polarised): 4.8 min on 16 vCPUs (AMD EPYC)."]}}